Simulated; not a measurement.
{"material": "amorphous Ta₀.₉Ti₀.₁O₂.₄₅ on GaN", "family": "amorphous insulators on GaN and silicon carbide", "design": {"channel": "GaN", "host": "Ta", "guest": "Ti", "share": 0.1, "nitrogen": 0}, "what": "one periodic stack of amorphous Ta₀.₉Ti₀.₁O₂.₄₅ and GaN(0001), with two interfaces", "formula": "Ga120Ta26Ti3H18N120O80", "method": "Quenched from the melt with the learned potential PET-MAD, and partly relaxed in r²SCAN with the channel's inner planes held. The barriers use this stack's line-up, HSE06 edges for the channel, and dielectric-dependent PBE0 edges for the vibrating glass. The channel is two mirrored halves, whose backs are capped with hydrogen and face each other across a gap.", "check_against_measurements": {"summary": "Barriers for holes were compared with 18 photoemission values from three groups, mostly of simple oxides on GaN. A change of insulator within one group's values was 0.63 eV off, against 1.03 eV for predicting no change, but among the metal oxides alone it was hardly better than predicting no change. Barriers for electrons failed the same check (1.6 eV off, no better than no change), and oxynitrides, the interface's own dipole and the other properties are unchecked.", "properties": {"barrier for holes": {"bar": "missed, with an error in a change of 0.63 eV, where 0.5 was allowed and predicting no change gives 1.03", "least_change_taken_as_resolved": "0.65 eV"}}, "failed": {"barrier for electrons": "an error in a change of 1.63 eV, against a bar of 0.50 and 1.60 for predicting no change"}}, "known_limit": "Against 12 measured cases on GaN and SiC, ten of this method's conduction edges were within about 0.8 eV, as often high as low. MgO's was about 3 eV too low, and that of an oxide of Al and Ti 1.5 eV too high. So a change in the barrier for electrons between insulators was no better than predicting none.", "caveats": ["By our own rule, a cell is partly crystallised if its cations' strongest Bragg peak is over half a perfect crystal's. Glassy ones have 0.15 to 0.4 of it, and some lie between.", "The hybrid's gaps of these glasses can miss those of real films by about 2 eV either way. Silica's is 9.9 eV against a measured 8.9 (Afanas'ev and Stesmans, 2000), and MgO's barriers on GaN are 2.3 eV for holes and 0.1 for electrons, against a measured 1.2 and 2.8 (Supardan and colleagues, 2019)."], "against_photoemission": "This very pair wasn't compared. In the check's Ta₂O₅ on GaN, the insulator's conduction edge over the channel's valence edge is 0.78 eV above one group's measured value, and the barrier for holes is 0.44 eV above one group's measured value. This design may miss by another amount.", "quench_ps": 13.8, "partly_crystallised": false, "strongest_bragg_peak_of_the_cations": 0.274, "barriers_ev": {"electrons": 1.088, "holes": 1.239}, "r2scan_gap_at_one_k_point_ev": 2.339, "largest_force_left_ev_angstrom": 0.042, "structure_from_learned_potential": {"lattice_angstrom": [[9.567, 5.524, 0.0], [-9.567, 5.524, 0.0], [0.0, 0.0, 46.122]], "sites_fractional": [["Ga", 0.997, 0.4978, 0.6074], ["Ga", 0.1616, 0.8299, 0.6069], ["Ga", 0.9988, 0.001, 0.6078], ["Ga", 0.1644, 0.3312, 0.6096], ["Ga", 0.327, 0.6611, 0.6075], ["Ga", 0.3343, 0.1638, 0.6077], ["Ga", 0.4967, 0.4999, 0.6076], ["Ga", 0.6655, 0.8327, 0.6049], ["Ga", 0.4984, 0.9949, 0.6082], ["Ga", 0.6644, 0.3268, 0.6105], ["Ga", 0.8277, 0.668, 0.6102], ["Ga", 0.8301, 0.164, 0.6094], ["N", 0.1613, 0.6631, 0.5935], ["N", 0.3317, 0.9952, 0.5941], ["N", 0.1692, 0.1673, 0.5947], ["N", 0.329, 0.495, 0.5941], ["N", 0.4942, 0.828, 0.594], ["N", 0.5022, 0.3342, 0.5955], ["N", 0.6635, 0.6642, 0.5934], ["N", 0.8326, 0.0015, 0.5936], ["N", 0.6644, 0.1633, 0.5945], ["N", 0.8284, 0.4994, 0.5965], ["N", 0.9938, 0.8319, 0.5947], ["N", 0.9969, 0.3298, 0.5946], ["Ga", 0.1659, 0.666, 0.5516], ["Ga", 0.3334, 0.9993, 0.552], ["Ga", 0.1674, 0.1673, 0.5523], ["Ga", 0.3325, 0.4989, 0.552], ["Ga", 0.4987, 0.8327, 0.5517], ["Ga", 0.5011, 0.3337, 0.5526], ["Ga", 0.6667, 0.666, 0.5516], ["Ga", 0.8338, 0.0012, 0.5517], ["Ga", 0.6668, 0.1665, 0.5523], ["Ga", 0.8321, 0.5, 0.553], ["Ga", 0.9985, 0.8329, 0.5523], ["Ga", 0.9997, 0.3324, 0.5524], ["N", 0.0, 0.5, 0.5381], ["N", 0.1667, 0.8333, 0.5381], ["N", 0.0, 0.0, 0.5381], ["N", 0.1667, 0.3333, 0.5381], ["N", 0.3333, 0.6667, 0.5381], ["N", 0.3333, 0.1667, 0.5381], ["N", 0.5, 0.5, 0.5381], ["N", 0.6667, 0.8333, 0.5381], ["N", 0.5, 0.0, 0.5381], ["N", 0.6667, 0.3333, 0.5381], ["N", 0.8333, 0.6667, 0.5381], ["N", 0.8333, 0.1667, 0.5381], ["Ga", 0.0, 0.5, 0.4957], ["Ga", 0.1667, 0.8333, 0.4957], ["Ga", 0.0, 0.0, 0.4957], ["Ga", 0.1667, 0.3333, 0.4957], ["Ga", 0.3333, 0.6667, 0.4957], ["Ga", 0.3333, 0.1667, 0.4957], ["Ga", 0.5, 0.5, 0.4957], ["Ga", 0.6667, 0.8333, 0.4957], ["Ga", 0.5, 0.0, 0.4957], ["Ga", 0.6667, 0.3333, 0.4957], ["Ga", 0.8333, 0.6667, 0.4957], ["Ga", 0.8333, 0.1667, 0.4957], ["N", 0.1667, 0.6667, 0.4818], ["N", 0.3333, 1.0, 0.4818], ["N", 0.1667, 0.1667, 0.4818], ["N", 0.3333, 0.5, 0.4818], ["N", 0.5, 0.8333, 0.4818], ["N", 0.5, 0.3333, 0.4818], ["N", 0.6667, 0.6667, 0.4818], ["N", 0.8333, 1.0, 0.4818], ["N", 0.6667, 0.1667, 0.4818], ["N", 0.8333, 0.5, 0.4818], ["N", 0.0, 0.8333, 0.4818], ["N", 1.0, 0.3333, 0.4818], ["Ga", 0.1667, 0.6667, 0.4394], ["Ga", 0.3333, 1.0, 0.4394], ["Ga", 0.1667, 0.1667, 0.4394], ["Ga", 0.3333, 0.5, 0.4394], ["Ga", 0.5, 0.8333, 0.4394], ["Ga", 0.5, 0.3333, 0.4394], ["Ga", 0.6667, 0.6667, 0.4394], ["Ga", 0.8333, 1.0, 0.4394], ["Ga", 0.6667, 0.1667, 0.4394], ["Ga", 0.8333, 0.5, 0.4394], ["Ga", 0.0, 0.8333, 0.4394], ["Ga", 1.0, 0.3333, 0.4394], ["N", 0.0, 0.5, 0.4255], ["N", 0.1667, 0.8333, 0.4255], ["N", 0.0, 0.0, 0.4255], ["N", 0.1667, 0.3333, 0.4255], ["N", 0.3333, 0.6667, 0.4255], ["N", 0.3333, 0.1667, 0.4255], ["N", 0.5, 0.5, 0.4255], ["N", 0.6667, 0.8333, 0.4255], ["N", 0.5, 0.0, 0.4255], ["N", 0.6667, 0.3333, 0.4255], ["N", 0.8333, 0.6667, 0.4255], ["N", 0.8333, 0.1667, 0.4255], ["Ga", 0.0, 0.5, 0.3831], ["Ga", 0.1667, 0.8333, 0.3831], ["Ga", 0.0, 0.0, 0.3831], ["Ga", 0.1667, 0.3333, 0.3831], ["Ga", 0.3333, 0.6667, 0.3831], ["Ga", 0.3333, 0.1667, 0.3831], ["Ga", 0.5, 0.5, 0.3831], ["Ga", 0.6667, 0.8333, 0.3831], ["Ga", 0.5, 0.0, 0.3831], ["Ga", 0.6667, 0.3333, 0.3831], ["Ga", 0.8333, 0.6667, 0.3831], ["Ga", 0.8333, 0.1667, 0.3831], ["N", 0.1667, 0.6667, 0.3692], ["N", 0.3333, 1.0, 0.3692], ["N", 0.1667, 0.1667, 0.3692], ["N", 0.3333, 0.5, 0.3692], ["N", 0.5, 0.8333, 0.3692], ["N", 0.5, 0.3333, 0.3692], ["N", 0.6667, 0.6667, 0.3692], ["N", 0.8333, 1.0, 0.3692], ["N", 0.6667, 0.1667, 0.3692], ["N", 0.8333, 0.5, 0.3692], ["N", 0.0, 0.8333, 0.3692], ["N", 1.0, 0.3333, 0.3692], ["H", 0.3333, 1.0, 0.3471], ["H", 0.1667, 0.1667, 0.3471], ["H", 0.3333, 0.5, 0.3471], ["H", 0.5, 0.8333, 0.3471], ["H", 0.6667, 0.6667, 0.3471], ["H", 0.6667, 0.1667, 0.3471], ["H", 0.8333, 0.5, 0.3471], ["H", 0.0, 0.8333, 0.3471], ["H", 1.0, 0.3333, 0.3471], ["Ga", 0.9995, 0.5047, 0.0005], ["Ga", 0.1704, 0.8376, 0.0016], ["Ga", 0.0004, 0.0063, 0.9994], ["Ga", 0.1672, 0.3407, 0.9972], ["Ga", 0.3339, 0.6696, 0.9982], ["Ga", 0.3353, 0.1737, 0.0007], ["Ga", 0.5031, 0.5097, 0.9999], ["Ga", 0.6717, 0.8405, 0.0003], ["Ga", 0.5049, 0.0055, 0.001], ["Ga", 0.6682, 0.336, 0.0016], ["Ga", 0.8364, 0.672, 0.0024], ["Ga", 0.8343, 0.1693, 0.0011], ["N", 0.1682, 0.6702, 0.0142], ["N", 0.3383, 0.0071, 0.0144], ["N", 0.1685, 0.1746, 0.0126], ["N", 0.3335, 0.5036, 0.0132], ["N", 0.5005, 0.8358, 0.0127], ["N", 0.5019, 0.3407, 0.0133], ["N", 0.6697, 0.6734, 0.0151], ["N", 0.8354, 0.0047, 0.0151], ["N", 0.6681, 0.1686, 0.0153], ["N", 0.8343, 0.5038, 0.0145], ["N", 0.0049, 0.8411, 0.0138], ["N", 0.0004, 0.3373, 0.0134], ["Ga", 0.1673, 0.6669, 0.0562], ["Ga", 0.3345, 0.0012, 0.0565], ["Ga", 0.1666, 0.1682, 0.0555], ["Ga", 0.3329, 0.5002, 0.0555], ["Ga", 0.4999, 0.833, 0.0557], ["Ga", 0.5003, 0.3347, 0.056], ["Ga", 0.6666, 0.6675, 0.0567], ["Ga", 0.8335, 0.0003, 0.0566], ["Ga", 0.667, 0.1664, 0.0569], ["Ga", 0.8339, 0.5003, 0.0567], ["Ga", 0.0009, 0.835, 0.0563], ["Ga", 0.0005, 0.3337, 0.0558], ["N", 0.0, 0.5, 0.0702], ["N", 0.1667, 0.8333, 0.0702], ["N", 0.0, 0.0, 0.0702], ["N", 0.1667, 0.3333, 0.0702], ["N", 0.3333, 0.6667, 0.0702], ["N", 0.3333, 0.1667, 0.0702], ["N", 0.5, 0.5, 0.0702], ["N", 0.6667, 0.8333, 0.0702], ["N", 0.5, 0.0, 0.0702], ["N", 0.6667, 0.3333, 0.0702], ["N", 0.8333, 0.6667, 0.0702], ["N", 0.8333, 0.1667, 0.0702], ["Ga", 0.0, 0.5, 0.1126], ["Ga", 0.1667, 0.8333, 0.1126], ["Ga", 0.0, 0.0, 0.1126], ["Ga", 0.1667, 0.3333, 0.1126], ["Ga", 0.3333, 0.6667, 0.1126], ["Ga", 0.3333, 0.1667, 0.1126], ["Ga", 0.5, 0.5, 0.1126], ["Ga", 0.6667, 0.8333, 0.1126], ["Ga", 0.5, 0.0, 0.1126], ["Ga", 0.6667, 0.3333, 0.1126], ["Ga", 0.8333, 0.6667, 0.1126], ["Ga", 0.8333, 0.1667, 0.1126], ["N", 0.1667, 0.6667, 0.1265], ["N", 0.3333, 1.0, 0.1265], ["N", 0.1667, 0.1667, 0.1265], ["N", 0.3333, 0.5, 0.1265], ["N", 0.5, 0.8333, 0.1265], ["N", 0.5, 0.3333, 0.1265], ["N", 0.6667, 0.6667, 0.1265], ["N", 0.8333, 1.0, 0.1265], ["N", 0.6667, 0.1667, 0.1265], ["N", 0.8333, 0.5, 0.1265], ["N", 0.0, 0.8333, 0.1265], ["N", 1.0, 0.3333, 0.1265], ["Ga", 0.1667, 0.6667, 0.1689], ["Ga", 0.3333, 1.0, 0.1689], ["Ga", 0.1667, 0.1667, 0.1689], ["Ga", 0.3333, 0.5, 0.1689], ["Ga", 0.5, 0.8333, 0.1689], ["Ga", 0.5, 0.3333, 0.1689], ["Ga", 0.6667, 0.6667, 0.1689], ["Ga", 0.8333, 1.0, 0.1689], ["Ga", 0.6667, 0.1667, 0.1689], ["Ga", 0.8333, 0.5, 0.1689], ["Ga", 0.0, 0.8333, 0.1689], ["Ga", 1.0, 0.3333, 0.1689], ["N", 0.0, 0.5, 0.1828], ["N", 0.1667, 0.8333, 0.1828], ["N", 0.0, 0.0, 0.1828], ["N", 0.1667, 0.3333, 0.1828], ["N", 0.3333, 0.6667, 0.1828], ["N", 0.3333, 0.1667, 0.1828], ["N", 0.5, 0.5, 0.1828], ["N", 0.6667, 0.8333, 0.1828], ["N", 0.5, 0.0, 0.1828], ["N", 0.6667, 0.3333, 0.1828], ["N", 0.8333, 0.6667, 0.1828], ["N", 0.8333, 0.1667, 0.1828], ["Ga", 0.0, 0.5, 0.2252], ["Ga", 0.1667, 0.8333, 0.2252], ["Ga", 0.0, 0.0, 0.2252], ["Ga", 0.1667, 0.3333, 0.2252], ["Ga", 0.3333, 0.6667, 0.2252], ["Ga", 0.3333, 0.1667, 0.2252], ["Ga", 0.5, 0.5, 0.2252], ["Ga", 0.6667, 0.8333, 0.2252], ["Ga", 0.5, 0.0, 0.2252], ["Ga", 0.6667, 0.3333, 0.2252], ["Ga", 0.8333, 0.6667, 0.2252], ["Ga", 0.8333, 0.1667, 0.2252], ["N", 0.1667, 0.6667, 0.2391], ["N", 0.3333, 1.0, 0.2391], ["N", 0.1667, 0.1667, 0.2391], ["N", 0.3333, 0.5, 0.2391], ["N", 0.5, 0.8333, 0.2391], ["N", 0.5, 0.3333, 0.2391], ["N", 0.6667, 0.6667, 0.2391], ["N", 0.8333, 1.0, 0.2391], ["N", 0.6667, 0.1667, 0.2391], ["N", 0.8333, 0.5, 0.2391], ["N", 0.0, 0.8333, 0.2391], ["N", 1.0, 0.3333, 0.2391], ["H", 0.3333, 1.0, 0.2612], ["H", 0.1667, 0.1667, 0.2612], ["H", 0.3333, 0.5, 0.2612], ["H", 0.5, 0.8333, 0.2612], ["H", 0.6667, 0.6667, 0.2612], ["H", 0.6667, 0.1667, 0.2612], ["H", 0.8333, 0.5, 0.2612], ["H", 0.0, 0.8333, 0.2612], ["H", 1.0, 0.3333, 0.2612], ["O", 0.8515, 0.2344, 0.8415], ["O", 0.0092, 0.0908, 0.9038], ["O", 0.198, 0.6847, 0.9075], ["Ta", 0.6859, 0.1843, 0.9359], ["Ta", 0.0094, 0.1645, 0.674], ["Ta", 0.1492, 0.9174, 0.8235], ["O", 0.6961, 0.851, 0.9604], ["Ta", 0.6778, 0.4258, 0.7212], ["O", 0.9707, 0.5316, 0.794], ["O", 0.9093, 0.015, 0.8459], ["O", 0.6698, 0.1753, 0.7861], ["Ta", 0.467, 0.1158, 0.6743], ["O", 0.337, 0.1604, 0.9599], ["O", 0.0107, 0.5212, 0.9603], ["O", 0.6948, 0.4442, 0.808], ["O", 0.6747, 0.2872, 0.6507], ["O", 0.1545, 0.5017, 0.757], ["O", 0.2094, 0.8667, 0.9621], ["O", 0.0995, 0.1247, 0.7047], ["O", 0.9814, 0.026, 0.9607], ["Ta", 0.3291, 0.5607, 0.7391], ["O", 0.1588, 0.3778, 0.9583], ["O", 0.8114, 0.5652, 0.7499], ["O", 0.156, 0.101, 0.7602], ["O", 0.3126, 0.3893, 0.7542], ["O", 0.1323, 0.6384, 0.6916], ["O", 0.5274, 0.2723, 0.6993], ["O", 0.5287, 0.5576, 0.9613], ["O", 0.206, 0.8077, 0.8487], ["O", 0.3755, 0.1573, 0.6459], ["Ta", 0.2273, 0.2589, 0.7864], ["O", 0.7833, 0.8362, 0.9133], ["O", 0.6284, 0.5581, 0.7048], ["Ta", 0.0917, 0.109, 0.8676], ["O", 0.0772, 0.9231, 0.8644], ["O", 0.7873, 0.6759, 0.6496], ["Ta", 0.3428, 0.0164, 0.942], ["O", 0.7412, 0.7079, 0.7876], ["O", 0.1433, 0.329, 0.6499], ["O", 0.0052, 0.0414, 0.6464], ["O", 0.69, 0.9931, 0.7477], ["O", 0.1345, 0.8124, 0.6456], ["O", 0.6126, 0.388, 0.8705], ["Ta", 0.6604, 0.9606, 0.6757], ["O", 0.891, 0.4764, 0.861], ["Ti", 0.1411, 0.8048, 0.6832], ["O", 0.2904, 0.9619, 0.7966], ["O", 0.7892, 0.3552, 0.9134], ["O", 0.9976, 0.1719, 0.793], ["O", 0.4469, 0.0289, 0.748], ["O", 0.1361, 0.5307, 0.8406], ["O", 0.2988, 0.5168, 0.7004], ["O", 0.3333, 0.7459, 0.7376], ["O", 0.3105, 0.6614, 0.9587], ["O", 0.2994, 0.1986, 0.8754], ["Ta", 0.1451, 0.5394, 0.7978], ["O", 0.8252, 0.1564, 0.6507], ["O", 0.5878, 0.785, 0.694], ["Ta", 0.2943, 0.8614, 0.7608], ["O", 0.81, 0.1474, 0.961], ["O", 0.1635, 0.0983, 0.8227], ["Ta", 0.8527, 0.0085, 0.9319], ["O", 0.0609, 0.4149, 0.9025], ["Ta", 0.6935, 0.6795, 0.9414], ["Ta", 0.853, 0.0942, 0.8182], ["O", 0.5874, 0.3104, 0.7559], ["Ta", 0.6949, 0.8286, 0.7666], ["Ta", 0.0089, 0.387, 0.8633], ["O", 0.0124, 0.8475, 0.6979], ["O", 0.6681, 0.8374, 0.6448], ["Ta", 0.1378, 0.7876, 0.887], ["O", 0.4936, 0.1565, 0.8365], ["O", 0.5132, 0.1408, 0.9092], ["Ta", 0.7898, 0.4955, 0.8919], ["O", 0.9475, 0.6799, 0.8977], ["O", 0.8328, 0.679, 0.9626], ["O", 0.9935, 0.3281, 0.6913], ["O", 0.2497, 0.9617, 0.9056], ["O", 0.2872, 0.6283, 0.646], ["O", 0.5209, 0.6841, 0.7549], ["O", 0.9785, 0.4672, 0.6478], ["Ta", 0.6354, 0.6595, 0.6704], ["O", 0.9918, 0.78, 0.8052], ["O", 0.7646, 0.2935, 0.7215], ["Ti", 0.1721, 0.517, 0.6727], ["Ta", 0.6441, 0.1329, 0.746], ["O", 0.6746, 0.5575, 0.911], ["Ta", 0.471, 0.2075, 0.8727], ["Ti", 0.5629, 0.2702, 0.7968], ["O", 0.7025, 0.9274, 0.801], ["Ta", 0.8424, 0.3503, 0.675], ["O", 0.4014, 0.2805, 0.7973], ["O", 0.521, 0.9947, 0.6486], ["O", 0.6755, 0.3042, 0.9633], ["O", 0.8678, 0.8927, 0.7449], ["O", 0.5977, 0.065, 0.6987], ["O", 0.5101, 0.0237, 0.9583], ["Ta", 0.1514, 0.5243, 0.9388], ["O", 0.3105, 0.9681, 0.6916], ["O", 0.7429, 0.0781, 0.9116], ["O", 0.1011, 0.2785, 0.8571], ["O", 0.1381, 0.8574, 0.7448], ["Ta", 0.8386, 0.6015, 0.789], ["O", 0.2174, 0.4116, 0.8037], ["O", 0.2742, 0.7249, 0.7922], ["Ta", 0.0483, 0.9685, 0.7304], ["O", 0.8331, 0.0302, 0.6936], ["O", 0.4962, 0.5294, 0.6477], ["O", 0.8231, 0.4943, 0.6913]]}, "structure_after_r2scan": {"lattice_angstrom": [[9.567, 5.524, 0.0], [-9.567, 5.524, 0.0], [0.0, 0.0, 46.122]], "sites_fractional": [["Ga", 0.9997, 0.4958, 0.6074], ["Ga", 0.1642, 0.8279, 0.6071], ["Ga", 0.0009, 0.9989, 0.6073], ["Ga", 0.167, 0.3291, 0.6092], ["Ga", 0.3294, 0.6592, 0.6076], ["Ga", 0.337, 0.1613, 0.6083], ["Ga", 0.4987, 0.4976, 0.6077], ["Ga", 0.6673, 0.83, 0.6053], ["Ga", 0.501, 0.9929, 0.6085], ["Ga", 0.6669, 0.3245, 0.6107], ["Ga", 0.8299, 0.6653, 0.61], ["Ga", 0.8324, 0.1621, 0.6092], ["N", 0.1638, 0.6612, 0.5936], ["N", 0.3343, 0.9933, 0.5943], ["N", 0.1722, 0.1652, 0.5947], ["N", 0.3315, 0.4935, 0.594], ["N", 0.4967, 0.8262, 0.5942], ["N", 0.5043, 0.3317, 0.5957], ["N", 0.6655, 0.6623, 0.5934], ["N", 0.834, 0.9991, 0.5937], ["N", 0.6663, 0.1612, 0.5945], ["N", 0.8306, 0.4968, 0.5964], ["N", 0.9963, 0.8296, 0.5947], ["N", 0.9992, 0.3278, 0.5946], ["Ga", 0.1663, 0.6659, 0.5517], ["Ga", 0.3338, 0.9992, 0.5521], ["Ga", 0.168, 0.1672, 0.5523], ["Ga", 0.3328, 0.4988, 0.552], ["Ga", 0.499, 0.8326, 0.5519], ["Ga", 0.5012, 0.3334, 0.5527], ["Ga", 0.6668, 0.6658, 0.5517], ["Ga", 0.8338, 0.0009, 0.5517], ["Ga", 0.6669, 0.1662, 0.5524], ["Ga", 0.8324, 0.4996, 0.553], ["Ga", 0.9989, 0.8326, 0.5523], ["Ga", 0.9999, 0.3322, 0.5523], ["N", 0.0, 0.5, 0.5381], ["N", 0.1667, 0.8333, 0.5381], ["N", 0.0, 0.0, 0.5381], ["N", 0.1667, 0.3333, 0.5381], ["N", 0.3333, 0.6667, 0.5381], ["N", 0.3333, 0.1667, 0.5381], ["N", 0.5, 0.5, 0.5381], ["N", 0.6667, 0.8333, 0.5381], ["N", 0.5, 0.0, 0.5381], ["N", 0.6667, 0.3333, 0.5381], ["N", 0.8333, 0.6667, 0.5381], ["N", 0.8333, 0.1667, 0.5381], ["Ga", 0.0, 0.5, 0.4957], ["Ga", 0.1667, 0.8333, 0.4957], ["Ga", 0.0, 0.0, 0.4957], ["Ga", 0.1667, 0.3333, 0.4957], ["Ga", 0.3333, 0.6667, 0.4957], ["Ga", 0.3333, 0.1667, 0.4957], ["Ga", 0.5, 0.5, 0.4957], ["Ga", 0.6667, 0.8333, 0.4957], ["Ga", 0.5, 0.0, 0.4957], ["Ga", 0.6667, 0.3333, 0.4957], ["Ga", 0.8333, 0.6667, 0.4957], ["Ga", 0.8333, 0.1667, 0.4957], ["N", 0.1667, 0.6667, 0.4818], ["N", 0.3333, 1.0, 0.4818], ["N", 0.1667, 0.1667, 0.4818], ["N", 0.3333, 0.5, 0.4818], ["N", 0.5, 0.8333, 0.4818], ["N", 0.5, 0.3333, 0.4818], ["N", 0.6667, 0.6667, 0.4818], ["N", 0.8333, 1.0, 0.4818], ["N", 0.6667, 0.1667, 0.4818], ["N", 0.8333, 0.5, 0.4818], ["N", 0.0, 0.8333, 0.4818], ["N", 1.0, 0.3333, 0.4818], ["Ga", 0.1667, 0.6667, 0.4394], ["Ga", 0.3333, 1.0, 0.4394], ["Ga", 0.1667, 0.1667, 0.4394], ["Ga", 0.3333, 0.5, 0.4394], ["Ga", 0.5, 0.8333, 0.4394], ["Ga", 0.5, 0.3333, 0.4394], ["Ga", 0.6667, 0.6667, 0.4394], ["Ga", 0.8333, 1.0, 0.4394], ["Ga", 0.6667, 0.1667, 0.4394], ["Ga", 0.8333, 0.5, 0.4394], ["Ga", 0.0, 0.8333, 0.4394], ["Ga", 1.0, 0.3333, 0.4394], ["N", 0.0, 0.5, 0.4255], ["N", 0.1667, 0.8333, 0.4255], ["N", 0.0, 0.0, 0.4255], ["N", 0.1667, 0.3333, 0.4255], ["N", 0.3333, 0.6667, 0.4255], ["N", 0.3333, 0.1667, 0.4255], ["N", 0.5, 0.5, 0.4255], ["N", 0.6667, 0.8333, 0.4255], ["N", 0.5, 0.0, 0.4255], ["N", 0.6667, 0.3333, 0.4255], ["N", 0.8333, 0.6667, 0.4255], ["N", 0.8333, 0.1667, 0.4255], ["Ga", 0.0, 0.5, 0.3831], ["Ga", 0.1667, 0.8333, 0.3831], ["Ga", 0.0, 0.0, 0.3831], ["Ga", 0.1667, 0.3333, 0.3831], ["Ga", 0.3333, 0.6667, 0.3831], ["Ga", 0.3333, 0.1667, 0.3831], ["Ga", 0.5, 0.5, 0.3831], ["Ga", 0.6667, 0.8333, 0.3831], ["Ga", 0.5, 0.0, 0.3831], ["Ga", 0.6667, 0.3333, 0.3831], ["Ga", 0.8333, 0.6667, 0.3831], ["Ga", 0.8333, 0.1667, 0.3831], ["N", 0.1667, 0.6667, 0.3692], ["N", 0.3333, 1.0, 0.3692], ["N", 0.1667, 0.1667, 0.3692], ["N", 0.3333, 0.5, 0.3692], ["N", 0.5, 0.8333, 0.3692], ["N", 0.5, 0.3333, 0.3692], ["N", 0.6667, 0.6667, 0.3692], ["N", 0.8333, 1.0, 0.3692], ["N", 0.6667, 0.1667, 0.3692], ["N", 0.8333, 0.5, 0.3692], ["N", 0.0, 0.8333, 0.3692], ["N", 1.0, 0.3333, 0.3692], ["H", 0.3333, 1.0, 0.3471], ["H", 0.1667, 0.1667, 0.3471], ["H", 0.3333, 0.5, 0.3471], ["H", 0.5, 0.8333, 0.3471], ["H", 0.6667, 0.6667, 0.3471], ["H", 0.6667, 0.1667, 0.3471], ["H", 0.8333, 0.5, 0.3471], ["H", 0.0, 0.8333, 0.3471], ["H", 1.0, 0.3333, 0.3471], ["Ga", 0.9989, 0.5045, 0.0006], ["Ga", 0.1691, 0.8372, 0.0017], ["Ga", 0.9986, 0.0062, 0.9986], ["Ga", 0.166, 0.341, 0.9975], ["Ga", 0.3328, 0.6693, 0.9981], ["Ga", 0.3339, 0.1729, 0.0007], ["Ga", 0.5018, 0.5089, 0.0001], ["Ga", 0.6703, 0.8394, 1.0], ["Ga", 0.5025, 0.0049, 0.0004], ["Ga", 0.6678, 0.3354, 0.0008], ["Ga", 0.8352, 0.6716, 0.0021], ["Ga", 0.8325, 0.1684, 0.0005], ["N", 0.1675, 0.67, 0.0143], ["N", 0.3373, 0.0069, 0.0145], ["N", 0.1668, 0.1739, 0.0124], ["N", 0.3328, 0.5037, 0.0133], ["N", 0.4998, 0.8361, 0.0125], ["N", 0.5015, 0.3398, 0.0131], ["N", 0.6688, 0.673, 0.0151], ["N", 0.8342, 0.0044, 0.0147], ["N", 0.6666, 0.1679, 0.0149], ["N", 0.8331, 0.5032, 0.0143], ["N", 0.0034, 0.8411, 0.0135], ["N", 0.9985, 0.3363, 0.0134], ["Ga", 0.1672, 0.6668, 0.0563], ["Ga", 0.3345, 0.0012, 0.0565], ["Ga", 0.1662, 0.168, 0.0554], ["Ga", 0.3328, 0.5003, 0.0556], ["Ga", 0.4998, 0.8332, 0.0556], ["Ga", 0.5003, 0.3346, 0.0559], ["Ga", 0.6666, 0.6676, 0.0566], ["Ga", 0.8334, 0.0003, 0.0563], ["Ga", 0.6668, 0.1663, 0.0566], ["Ga", 0.8335, 0.5002, 0.0565], ["Ga", 0.0006, 0.8351, 0.0561], ["Ga", 0.0001, 0.3334, 0.0558], ["N", 0.0, 0.5, 0.0702], ["N", 0.1667, 0.8333, 0.0702], ["N", 0.0, 0.0, 0.0702], ["N", 0.1667, 0.3333, 0.0702], ["N", 0.3333, 0.6667, 0.0702], ["N", 0.3333, 0.1667, 0.0702], ["N", 0.5, 0.5, 0.0702], ["N", 0.6667, 0.8333, 0.0702], ["N", 0.5, 0.0, 0.0702], ["N", 0.6667, 0.3333, 0.0702], ["N", 0.8333, 0.6667, 0.0702], ["N", 0.8333, 0.1667, 0.0702], ["Ga", 0.0, 0.5, 0.1126], ["Ga", 0.1667, 0.8333, 0.1126], ["Ga", 0.0, 0.0, 0.1126], ["Ga", 0.1667, 0.3333, 0.1126], ["Ga", 0.3333, 0.6667, 0.1126], ["Ga", 0.3333, 0.1667, 0.1126], ["Ga", 0.5, 0.5, 0.1126], ["Ga", 0.6667, 0.8333, 0.1126], ["Ga", 0.5, 0.0, 0.1126], ["Ga", 0.6667, 0.3333, 0.1126], ["Ga", 0.8333, 0.6667, 0.1126], ["Ga", 0.8333, 0.1667, 0.1126], ["N", 0.1667, 0.6667, 0.1265], ["N", 0.3333, 1.0, 0.1265], ["N", 0.1667, 0.1667, 0.1265], ["N", 0.3333, 0.5, 0.1265], ["N", 0.5, 0.8333, 0.1265], ["N", 0.5, 0.3333, 0.1265], ["N", 0.6667, 0.6667, 0.1265], ["N", 0.8333, 1.0, 0.1265], ["N", 0.6667, 0.1667, 0.1265], ["N", 0.8333, 0.5, 0.1265], ["N", 0.0, 0.8333, 0.1265], ["N", 1.0, 0.3333, 0.1265], ["Ga", 0.1667, 0.6667, 0.1689], ["Ga", 0.3333, 1.0, 0.1689], ["Ga", 0.1667, 0.1667, 0.1689], ["Ga", 0.3333, 0.5, 0.1689], ["Ga", 0.5, 0.8333, 0.1689], ["Ga", 0.5, 0.3333, 0.1689], ["Ga", 0.6667, 0.6667, 0.1689], ["Ga", 0.8333, 1.0, 0.1689], ["Ga", 0.6667, 0.1667, 0.1689], ["Ga", 0.8333, 0.5, 0.1689], ["Ga", 0.0, 0.8333, 0.1689], ["Ga", 1.0, 0.3333, 0.1689], ["N", 0.0, 0.5, 0.1828], ["N", 0.1667, 0.8333, 0.1828], ["N", 0.0, 0.0, 0.1828], ["N", 0.1667, 0.3333, 0.1828], ["N", 0.3333, 0.6667, 0.1828], ["N", 0.3333, 0.1667, 0.1828], ["N", 0.5, 0.5, 0.1828], ["N", 0.6667, 0.8333, 0.1828], ["N", 0.5, 0.0, 0.1828], ["N", 0.6667, 0.3333, 0.1828], ["N", 0.8333, 0.6667, 0.1828], ["N", 0.8333, 0.1667, 0.1828], ["Ga", 0.0, 0.5, 0.2252], ["Ga", 0.1667, 0.8333, 0.2252], ["Ga", 0.0, 0.0, 0.2252], ["Ga", 0.1667, 0.3333, 0.2252], ["Ga", 0.3333, 0.6667, 0.2252], ["Ga", 0.3333, 0.1667, 0.2252], ["Ga", 0.5, 0.5, 0.2252], ["Ga", 0.6667, 0.8333, 0.2252], ["Ga", 0.5, 0.0, 0.2252], ["Ga", 0.6667, 0.3333, 0.2252], ["Ga", 0.8333, 0.6667, 0.2252], ["Ga", 0.8333, 0.1667, 0.2252], ["N", 0.1667, 0.6667, 0.2391], ["N", 0.3333, 1.0, 0.2391], ["N", 0.1667, 0.1667, 0.2391], ["N", 0.3333, 0.5, 0.2391], ["N", 0.5, 0.8333, 0.2391], ["N", 0.5, 0.3333, 0.2391], ["N", 0.6667, 0.6667, 0.2391], ["N", 0.8333, 1.0, 0.2391], ["N", 0.6667, 0.1667, 0.2391], ["N", 0.8333, 0.5, 0.2391], ["N", 0.0, 0.8333, 0.2391], ["N", 1.0, 0.3333, 0.2391], ["H", 0.3333, 1.0, 0.2612], ["H", 0.1667, 0.1667, 0.2612], ["H", 0.3333, 0.5, 0.2612], ["H", 0.5, 0.8333, 0.2612], ["H", 0.6667, 0.6667, 0.2612], ["H", 0.6667, 0.1667, 0.2612], ["H", 0.8333, 0.5, 0.2612], ["H", 0.0, 0.8333, 0.2612], ["H", 1.0, 0.3333, 0.2612], ["O", 0.8793, 0.2591, 0.8375], ["O", 0.9945, 0.0804, 0.9015], ["O", 0.1891, 0.6897, 0.9082], ["Ta", 0.6769, 0.1765, 0.9355], ["Ta", 0.0171, 0.1582, 0.6737], ["Ta", 0.1461, 0.9102, 0.8232], ["O", 0.6915, 0.846, 0.96], ["Ta", 0.6896, 0.4153, 0.7209], ["O", 0.9722, 0.5134, 0.7938], ["O", 0.9088, 0.0391, 0.8418], ["O", 0.7174, 0.1634, 0.7863], ["Ta", 0.4717, 0.1069, 0.6748], ["O", 0.3327, 0.1581, 0.96], ["O", 0.0079, 0.5207, 0.9605], ["O", 0.6956, 0.4296, 0.8086], ["O", 0.6819, 0.2841, 0.6506], ["O", 0.1626, 0.4958, 0.7571], ["O", 0.2064, 0.8646, 0.9625], ["O", 0.1067, 0.1159, 0.7035], ["O", 0.9769, 0.0228, 0.9598], ["Ta", 0.3373, 0.5542, 0.7393], ["O", 0.1566, 0.3791, 0.9587], ["O", 0.8175, 0.5501, 0.75], ["O", 0.1612, 0.0959, 0.759], ["O", 0.3181, 0.3824, 0.7544], ["O", 0.1377, 0.6298, 0.6917], ["O", 0.5332, 0.261, 0.7006], ["O", 0.524, 0.553, 0.9614], ["O", 0.2095, 0.8172, 0.8501], ["O", 0.3815, 0.1499, 0.6463], ["Ta", 0.2268, 0.2478, 0.7862], ["O", 0.7739, 0.8275, 0.9127], ["O", 0.6356, 0.545, 0.7047], ["Ta", 0.0735, 0.1019, 0.8646], ["O", 0.0579, 0.9136, 0.8616], ["O", 0.7918, 0.6674, 0.6495], ["Ta", 0.3331, 0.0135, 0.9413], ["O", 0.7443, 0.6898, 0.7872], ["O", 0.1506, 0.3236, 0.6495], ["O", 0.0092, 0.0341, 0.646], ["O", 0.7033, 0.9802, 0.7459], ["O", 0.1442, 0.8073, 0.6459], ["O", 0.6063, 0.3822, 0.8689], ["Ta", 0.6635, 0.9492, 0.6766], ["O", 0.9037, 0.4879, 0.8617], ["Ti", 0.1475, 0.7968, 0.6835], ["O", 0.291, 0.9561, 0.7967], ["O", 0.7772, 0.3429, 0.9112], ["O", 0.9985, 0.1751, 0.7879], ["O", 0.468, 0.0181, 0.7524], ["O", 0.1542, 0.5405, 0.8407], ["O", 0.3079, 0.5108, 0.7003], ["O", 0.3374, 0.7382, 0.7378], ["O", 0.3105, 0.6637, 0.9586], ["O", 0.296, 0.1809, 0.8704], ["Ta", 0.1494, 0.5303, 0.7978], ["O", 0.8324, 0.1552, 0.6506], ["O", 0.5949, 0.7746, 0.6948], ["Ta", 0.302, 0.8542, 0.7616], ["O", 0.8051, 0.1451, 0.9604], ["O", 0.1582, 0.0936, 0.8198], ["Ta", 0.8452, 0.0012, 0.931], ["O", 0.063, 0.4199, 0.9031], ["Ta", 0.6879, 0.6726, 0.9411], ["Ta", 0.8476, 0.1135, 0.811], ["O", 0.6084, 0.2879, 0.757], ["Ta", 0.7038, 0.8169, 0.767], ["Ta", 0.0229, 0.3979, 0.863], ["O", 0.0157, 0.8361, 0.6972], ["O", 0.6716, 0.8298, 0.6451], ["Ta", 0.1227, 0.7862, 0.8875], ["O", 0.5078, 0.15, 0.8347], ["O", 0.4991, 0.1283, 0.9081], ["Ta", 0.7813, 0.4883, 0.8908], ["O", 0.9329, 0.6776, 0.8982], ["O", 0.8286, 0.676, 0.9624], ["O", 0.0046, 0.3239, 0.6907], ["O", 0.2223, 0.9588, 0.907], ["O", 0.2951, 0.6243, 0.6461], ["O", 0.5257, 0.6756, 0.7558], ["O", 0.9861, 0.4632, 0.6474], ["Ta", 0.6409, 0.649, 0.6708], ["O", 0.996, 0.7641, 0.8044], ["O", 0.7758, 0.2822, 0.7198], ["Ti", 0.1816, 0.511, 0.673], ["Ta", 0.663, 0.1238, 0.746], ["O", 0.6662, 0.5448, 0.9116], ["Ta", 0.4685, 0.1977, 0.8706], ["Ti", 0.5607, 0.2569, 0.7973], ["O", 0.712, 0.9165, 0.8001], ["Ta", 0.8512, 0.342, 0.6741], ["O", 0.4085, 0.2735, 0.7963], ["O", 0.5263, 0.9889, 0.6489], ["O", 0.6728, 0.3021, 0.9625], ["O", 0.8777, 0.8793, 0.7451], ["O", 0.5984, 0.0517, 0.6996], ["O", 0.5031, 0.0214, 0.9579], ["Ta", 0.1499, 0.5255, 0.9392], ["O", 0.3154, 0.962, 0.6926], ["O", 0.7317, 0.068, 0.9114], ["O", 0.1158, 0.2885, 0.8598], ["O", 0.1504, 0.8552, 0.7438], ["Ta", 0.8409, 0.5851, 0.7893], ["O", 0.218, 0.3994, 0.8041], ["O", 0.2767, 0.7176, 0.7925], ["Ta", 0.056, 0.9591, 0.7297], ["O", 0.8395, 0.0239, 0.6929], ["O", 0.5008, 0.5213, 0.6479], ["O", 0.8294, 0.4854, 0.6912]]}, "definitions": "The barrier for holes is the channel's valence edge less the insulator's, and that for electrons is the insulator's conduction edge less the channel's. By our own rule, the glass's valence edge passes over one filled level for every 20 anions, which in oxides usually puts it 0.2 to 0.7 eV under the highest, and with nitrogen can put it further. Its conduction edge passes over up to as many empty levels that are spread over fewer than ten atoms.", "run_times": ["r²SCAN and HSE06 on the channel's crystal (4 atoms): 11 s on 16 vCPUs (Intel Xeon).", "melt, quench and vibrations of the glass with PET-MAD, 6 runs (100 atoms): 1,506 to 2,053 s each on 4 vCPUs (AMD EPYC).", "r²SCAN relaxation of the glass in the DFT code, 6 runs (100 atoms): 267 to 587 s each on 16 vCPUs (AMD EPYC, Intel Xeon).", "levels of the glass in the DFT code, once with HSE06 and twice with dielectric-dependent PBE0, 6 runs (100 atoms): 223 to 721 s each on 16 vCPUs (AMD EPYC, Intel Xeon).", "melt and quench of the insulator on the channel with PET-MAD, 10 runs (277 atoms): 678 to 1,717 s each on 16 vCPUs (AMD EPYC, Intel Xeon).", "r²SCAN relaxation of the stack in the DFT code, 10 runs (367 atoms): 344 to 980 s each on 16 vCPUs (AMD EPYC, Intel Xeon)."]}